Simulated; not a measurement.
{"material": "amorphous SiO₂/largely crystalline HfO₂ with an oxide layer of 50% Ba and 50% Nb", "family": "dipole layers between amorphous silica and largely crystalline hafnia", "design": {"dopant": "Ba", "codopant": "Nb", "share": 50}, "added_cations_1e14_per_cm2": {"Ba": 3.63, "Nb": 3.63}, "method": "Learned potentials made this structure. NEP89 quenched the two films, and PET-MAD relaxed them, and then, with every mass set to 25 u, melted the middle of the stack at 5000 K, held it at 3200 K for 4.5 ps, cooled it to 1400 K in 9 ps and then to 100 K, and relaxed it. r²SCAN at 500 eV (PAW, Γ point, dipole correction) then relaxed it for up to 12 steps, towards 0.12 eV/Å. Atoms tagged 0 stayed where the potentials put them, and those tagged 2 moved as one body. The undoped stacks' and crystalline oxides' values were calculated beforehand in the DFT code, with the same PAW files. A threshold shift is the vacuum step of a blank, which is the same stack with a layer of HfO₂, less this stack's.", "check_against_measurements": "This method missed its check: for six elements, differences between mean shifts were 0.32 V off, where 0.25 was allowed and predicting no change gives 0.44. That supports a large change's direction, and not its size. The other quantities are unchecked. No measured shift was compared for Ba. No measured shift was compared for Nb.", "limits": "There is no silicon channel, gate metal or fixed charge, and the layer was put at the interface by hand. The potentials have no explicit long-range electrostatics. PET-MAD's energies favour large dipoles more than r²SCAN's do, so it probably exaggerates differences between layers. The slab's free faces can set its gap. The melt's height is fixed by an assumed volume for each oxide, which the added thickness mostly repeats.", "note": "This is one small glass. Its step scatters from glass to glass by 0.6 to 1.2 V, depending on the layer, so only the mean of many is a prediction. A state's shares are as the DFT code divides it among the atoms, and another division would give other shares.", "zero_of_the_shifts": "The blank only adds HfO₂ to HfO₂, which should shift nothing, yet its vacuum step lies 0.26 ± 0.05 V from that of the stack with no layer, for an unknown cause. So the zero of these shifts is unsure by about that much, and those from the blank were mostly more negative than the measured ones.", "threshold_shift_of_all_cells_V": {"mean": -0.804, "standard_error": 0.074, "cells": 128, "mean_from_the_stack_with_no_layer": -0.539}, "r2SCAN": {"vacuum_step_hafnia_less_silica_eV": -0.656, "slab_gap_eV": 3.3, "highest_filled_state_shares": {"Si": 0.0, "O": 0.95, "Hf": 0.05, "Ba": 0.0, "Nb": 0.0}, "lowest_empty_state_shares": {"Si": 0.01, "O": 0.3, "Hf": 0.06, "Ba": 0.01, "Nb": 0.63}, "threshold_shift_V": -1.649, "largest_force_left_eV_per_angstrom": 0.088, "dopants": {"Ba": {"effective_coordination_number": 5.69, "oxygen_bond_angstrom": 2.713, "share_of_its_oxygens_on_Si": 0.62, "share_of_its_oxygens_on_Hf": 0.62}, "Nb": {"effective_coordination_number": 4.38, "oxygen_bond_angstrom": 1.901, "share_of_its_oxygens_on_Si": 0.26, "share_of_its_oxygens_on_Hf": 0.68}}, "Si_O_Si_bridges": 41, "oxygens_on_one_Si": 14, "O_O_bonds": 0}, "structure_from_the_learned_potentials": {"cell_angstrom": [10.5, 10.5, 30.0], "elements": "Si O Si Si Si O O Si O O Si O O O O O Si O Si O O O O Si O Si Si O O O O Si O O O Si Si Si O O O Si Si Si Si O Si O O O O O O Si O O Si O O O O O O O O O Si O O Si O O Hf Hf O O O O Hf O Hf O O O O O O O Hf O O O O Hf Hf O O O Hf Hf O O Hf Hf O O O Hf O O O O O O O Hf Hf O Hf O O O O O O O O Hf O Hf O Hf Hf O O Hf O Hf O Hf O Hf Hf O Ba O Nb O O Nb O O O Nb O O O Nb Ba O O Ba O O O Ba", "tags": "0001010000011000011101010110001101000011101101101010110000110100111010112122212111221112112122221221222122112211222122111122111212112112212211111111111111111111111111", "positions_angstrom": [[4.517, 4.554, 6.341], [3.075, 4.313, 7.035], [4.161, 9.939, 6.358], [8.486, 8.319, 14.988], [8.043, 7.101, 6.424], [4.18, 0.794, 10.432], [4.951, 3.144, 5.685], [3.866, 0.668, 8.839], [1.1, 3.578, 8.701], [8.564, 9.489, 8.79], [5.426, 1.963, 6.702], [10.299, 10.228, 10.681], [9.899, 1.532, 12.47], [9.339, 2.092, 8.43], [1.422, 2.11, 6.594], [8.844, 5.83, 5.828], [1.598, 0.598, 7.175], [7.749, 0.756, 10.585], [3.4, 0.57, 11.889], [7.776, 7.18, 15.89], [9.036, 8.365, 6.486], [5.678, 9.108, 11.958], [6.899, 2.22, 7.267], [10.297, 3.703, 14.846], [2.257, 0.732, 8.653], [5.386, 6.033, 11.336], [8.692, 10.026, 10.334], [7.51, 6.721, 7.922], [4.508, 1.939, 8.056], [8.569, 0.456, 6.533], [1.723, 7.303, 13.336], [0.83, 8.399, 14.014], [5.689, 4.797, 7.448], [4.316, 1.352, 13.003], [2.621, 10.382, 6.139], [6.006, 6.187, 8.22], [9.541, 4.578, 6.543], [8.461, 1.982, 7.048], [6.721, 6.736, 12.046], [5.78, 5.84, 9.768], [8.272, 8.743, 11.296], [9.264, 9.726, 7.323], [5.135, 1.201, 14.456], [4.293, 8.342, 12.439], [1.624, 3.633, 7.148], [1.885, 1.106, 11.766], [0.43, 0.372, 12.027], [5.227, 0.574, 5.887], [8.677, 9.796, 15.668], [0.638, 4.596, 6.284], [0.061, 3.864, 13.229], [5.017, 7.252, 7.5], [0.584, 9.82, 13.238], [7.068, 8.335, 12.242], [9.304, 4.631, 8.177], [4.519, 5.859, 5.35], [5.155, 7.275, 5.873], [0.322, 10.137, 7.367], [4.51, 7.744, 13.914], [3.213, 9.509, 12.224], [6.736, 7.377, 5.489], [9.4, 4.949, 15.311], [4.384, 8.617, 5.452], [4.37, 9.854, 7.998], [8.892, 2.218, 19.218], [9.844, 3.524, 10.638], [9.534, 3.089, 12.191], [8.979, 3.137, 6.026], [4.13, 7.072, 11.427], [10.008, 3.449, 9.062], [1.206, 3.578, 15.591], [8.022, 3.454, 12.482], [3.614, 3.002, 23.129], [2.059, 6.043, 20.654], [8.858, 1.591, 22.644], [3.616, 1.63, 24.604], [1.867, 4.12, 22.827], [3.092, 0.515, 20.043], [0.116, 3.005, 23.125], [7.283, 4.365, 20.833], [5.065, 1.321, 20.507], [6.408, 9.028, 17.303], [5.363, 1.591, 22.643], [3.612, 6.889, 24.575], [10.034, 4.427, 18.006], [1.377, 8.774, 15.545], [8.376, 9.344, 19.655], [1.869, 9.376, 22.815], [5.812, 5.771, 20.596], [5.164, 2.017, 18.571], [7.115, 4.45, 24.648], [1.629, 2.14, 18.266], [3.611, 4.447, 24.65], [0.118, 8.26, 23.096], [5.363, 5.598, 24.213], [8.863, 4.117, 22.833], [1.475, 9.276, 18.36], [3.621, 9.686, 24.634], [8.868, 0.335, 24.221], [8.69, 5.696, 17.078], [5.363, 4.118, 22.838], [0.117, 4.45, 24.642], [7.118, 8.256, 23.1], [4.033, 6.147, 17.758], [0.114, 6.89, 24.567], [5.36, 6.845, 22.621], [3.905, 5.481, 20.893], [9.134, 4.087, 19.934], [5.372, 9.374, 22.818], [1.867, 6.849, 22.617], [3.697, 8.201, 16.97], [5.109, 6.246, 16.084], [7.112, 1.632, 24.605], [0.119, 9.687, 24.634], [0.117, 1.631, 24.595], [8.914, 0.798, 20.494], [3.619, 8.257, 23.097], [7.112, 6.89, 24.576], [1.533, 4.0, 17.605], [3.224, 8.19, 21.045], [8.194, 6.14, 19.021], [7.01, 1.285, 20.841], [8.859, 6.846, 22.618], [7.121, 9.686, 24.639], [7.054, 7.598, 20.95], [10.162, 7.217, 17.356], [0.006, 3.011, 21.057], [1.866, 5.598, 24.206], [2.121, 6.006, 16.644], [7.112, 3.003, 23.131], [0.475, 0.478, 20.555], [9.06, 7.266, 20.481], [8.864, 5.597, 24.208], [0.251, 8.243, 20.977], [5.397, 4.734, 18.727], [5.37, 0.335, 24.222], [1.871, 1.593, 22.642], [1.801, 2.216, 20.306], [8.867, 9.375, 22.816], [1.87, 0.336, 24.22], [3.675, 2.739, 21.049], [1.853, 9.439, 20.328], [5.228, 8.254, 15.756], [3.672, 4.09, 17.134], [6.35, 2.654, 10.681], [5.392, 7.163, 19.061], [5.507, 3.381, 17.364], [10.327, 5.69, 20.59], [1.899, 4.264, 19.606], [1.391, 7.764, 17.185], [4.875, 2.462, 15.466], [7.112, 4.31, 16.812], [7.13, 1.634, 16.81], [8.063, 1.092, 15.442], [6.752, 1.251, 14.079], [9.429, 2.329, 15.15], [7.334, 8.557, 13.839], [6.538, 8.744, 19.12], [6.892, 4.952, 14.164], [2.31, 6.894, 18.891], [4.816, 10.282, 15.155], [2.881, 5.306, 14.075], [9.819, 7.801, 14.289], [5.392, 9.928, 19.771], [5.096, 4.686, 12.119], [3.193, 0.422, 17.215]]}, "structure_after_r2SCAN": {"cell_angstrom": [10.5, 10.5, 30.0], "elements": "Si O Si Si Si O O Si O O Si O O O O O Si O Si O O O O Si O Si Si O O O O Si O O O Si Si Si O O O Si Si Si Si O Si O O O O O O Si O O Si O O O O O O O O O Si O O Si O O Hf Hf O O O O Hf O Hf O O O O O O O Hf O O O O Hf Hf O O O Hf Hf O O Hf Hf O O O Hf O O O O O O O Hf Hf O Hf O O O O O O O O Hf O Hf O Hf Hf O O Hf O Hf O Hf O Hf Hf O Ba O Nb O O Nb O O O Nb O O O Nb Ba O O Ba O O O Ba", "tags": "0001010000011000011101010110001101000011101101101010110000110100111010112122212111221112112122221221222122112211222122111122111212112112212211111111111111111111111111", "positions_angstrom": [[4.517, 4.554, 6.341], [3.075, 4.313, 7.035], [4.161, 9.939, 6.358], [8.335, 8.499, 14.912], [8.043, 7.101, 6.424], [4.12, 0.884, 10.423], [4.951, 3.144, 5.685], [3.866, 0.668, 8.839], [1.1, 3.578, 8.701], [8.564, 9.489, 8.79], [5.426, 1.963, 6.702], [10.204, 10.431, 10.604], [9.751, 1.65, 12.458], [9.339, 2.092, 8.43], [1.422, 2.11, 6.594], [8.844, 5.83, 5.828], [1.598, 0.598, 7.175], [7.632, 0.9, 10.403], [3.269, 0.72, 11.842], [7.647, 7.332, 15.79], [9.036, 8.365, 6.486], [5.546, 9.297, 11.876], [6.899, 2.22, 7.267], [10.144, 3.858, 14.801], [2.257, 0.732, 8.653], [5.296, 6.195, 11.294], [8.605, 10.174, 10.276], [7.51, 6.721, 7.922], [4.508, 1.939, 8.056], [8.569, 0.456, 6.533], [1.534, 7.418, 13.19], [0.668, 8.524, 13.884], [5.689, 4.797, 7.448], [4.166, 1.536, 12.942], [2.621, 10.382, 6.139], [6.006, 6.187, 8.22], [9.541, 4.578, 6.543], [8.461, 1.982, 7.048], [6.613, 6.937, 11.984], [5.751, 5.86, 9.764], [8.18, 8.973, 11.328], [9.264, 9.726, 7.323], [4.987, 1.375, 14.391], [4.166, 8.501, 12.322], [1.624, 3.633, 7.148], [1.767, 1.292, 11.71], [0.316, 0.54, 11.968], [5.227, 0.574, 5.887], [8.553, 9.957, 15.612], [0.638, 4.596, 6.284], [-0.059, 3.993, 13.19], [5.017, 7.252, 7.5], [0.487, 9.97, 13.144], [6.934, 8.541, 12.205], [9.304, 4.631, 8.177], [4.519, 5.859, 5.35], [5.155, 7.275, 5.873], [0.322, 10.137, 7.367], [4.348, 7.884, 13.787], [3.066, 9.654, 12.135], [6.736, 7.377, 5.489], [9.263, 5.125, 15.232], [4.384, 8.617, 5.452], [4.37, 9.854, 7.998], [8.65, 2.432, 19.148], [9.836, 3.585, 10.624], [9.423, 3.214, 12.159], [8.979, 3.137, 6.026], [4.056, 7.255, 11.267], [10.008, 3.449, 9.062], [1.053, 3.722, 15.539], [7.912, 3.619, 12.4], [3.405, 3.223, 23.022], [1.868, 6.267, 20.553], [8.648, 1.812, 22.537], [3.407, 1.851, 24.497], [1.658, 4.341, 22.72], [2.886, 0.71, 19.942], [-0.094, 3.226, 23.018], [7.086, 4.577, 20.748], [4.854, 1.493, 20.409], [6.243, 9.185, 17.161], [5.154, 1.812, 22.536], [3.403, 7.111, 24.468], [9.86, 4.611, 17.936], [1.22, 8.898, 15.405], [8.181, 9.541, 19.541], [1.66, 9.598, 22.708], [5.612, 5.984, 20.491], [4.987, 2.223, 18.502], [6.906, 4.672, 24.541], [1.454, 2.343, 18.175], [3.402, 4.669, 24.543], [-0.091, 8.481, 22.989], [5.154, 5.819, 24.106], [8.654, 4.338, 22.726], [1.316, 9.45, 18.242], [3.411, 9.907, 24.527], [8.658, 0.556, 24.114], [8.534, 5.878, 17.003], [5.153, 4.339, 22.731], [-0.092, 4.671, 24.535], [6.908, 8.478, 22.993], [3.878, 6.323, 17.65], [-0.095, 7.111, 24.46], [5.151, 7.066, 22.514], [3.706, 5.694, 20.789], [8.945, 4.288, 19.848], [5.163, 9.596, 22.711], [1.658, 7.071, 22.51], [3.516, 8.372, 16.847], [4.953, 6.421, 15.97], [6.903, 1.853, 24.498], [-0.09, 9.909, 24.527], [-0.093, 1.852, 24.488], [8.702, 0.99, 20.393], [3.41, 8.478, 22.99], [6.903, 7.111, 24.469], [1.363, 4.208, 17.542], [2.994, 8.393, 20.929], [8.002, 6.348, 18.917], [6.794, 1.39, 20.752], [8.65, 7.067, 22.511], [6.912, 9.908, 24.532], [6.841, 7.82, 20.833], [10.015, 7.386, 17.244], [-0.188, 3.222, 20.956], [1.657, 5.819, 24.099], [1.956, 6.169, 16.53], [6.903, 3.225, 23.024], [0.268, 0.688, 20.453], [8.855, 7.474, 20.386], [8.655, 5.819, 24.101], [0.039, 8.458, 20.865], [5.232, 4.932, 18.63], [5.16, 0.557, 24.115], [1.661, 1.815, 22.535], [1.605, 2.423, 20.216], [8.658, 9.596, 22.709], [1.661, 0.557, 24.113], [3.478, 2.933, 20.945], [1.637, 9.655, 20.216], [5.045, 8.426, 15.643], [3.51, 4.264, 17.047], [6.186, 2.778, 10.72], [5.207, 7.358, 18.952], [5.347, 3.562, 17.274], [10.132, 5.908, 20.491], [1.703, 4.467, 19.53], [1.246, 7.937, 17.069], [4.727, 2.644, 15.382], [6.961, 4.485, 16.739], [6.944, 1.784, 16.74], [7.902, 1.244, 15.39], [6.602, 1.391, 14.009], [9.243, 2.509, 15.097], [7.137, 8.768, 13.809], [6.349, 8.942, 18.992], [6.766, 5.129, 14.118], [2.154, 7.055, 18.764], [4.623, 10.454, 15.055], [2.716, 5.442, 13.98], [9.631, 7.989, 14.139], [5.163, 10.12, 19.584], [4.968, 4.885, 12.124], [3.015, 0.623, 17.137]]}, "run_times": ["melt and quench of 2 cells with the learned potential PET-MAD, 64 runs (166 atoms): 2,887 to 5,037 s each on 4 vCPUs (AMD EPYC, Intel Xeon).", "r²SCAN relaxation, 128 runs (166 atoms): 111 to 1,310 s each on 16 vCPUs (AMD EPYC, Intel Xeon).", "HSE06 single point, 4 runs (166 atoms): 377 to 458 s each on 16 vCPUs (AMD EPYC)."]}